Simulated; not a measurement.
{"film": "amorphous Si₄O₅N₂", "gas": "Xe", "method": "Plane-wave PAW DFT in VASP 6.6.1, at Γ, in fixed periodic cells with one neutral molecule or atom of the gas. The learned potential PET-MAD-S 1.6, with D3, proposed the sites and paths, and chose the optimiser's steps. Any structure here was then relaxed on r²SCAN+rVV10's own forces, with a cutoff of 400 eV and VASP's standard PAW datasets for most non-metals. Those settings also gave the vibrations, and leave multiple bonds such as N₂'s about 1% too long. Energies are single points at those structures, with more accurate datasets and a cutoff of 600 eV, in r²SCAN+rVV10, rev-vdW-DF2, PBE0-D3(BJ) and r²SCAN. The last lacks long-range dispersion, and any of them may prefer another site or path than the first's. Spin is assumed to be absent. Energies have no zero-point or thermal term, unless they say so.", "cells": "The film is modelled by 6 periodic cells, with no surface, which were chosen from 32 for a low energy, a wide gap and few dangling bonds. First learned NEP potentials quenched them from the melt at a median of about 4 K/ps and a chosen density, with springs against gas molecules, and the learned PET-MAD-S 1.6 annealed those. r²SCAN, in an earlier build of our DFT code, then aged each by keeping whichever of over 100 local disturbances lowered it, and r²SCAN+rVV10 relaxed it to zero stress. This case tried 5 of them, with their atoms relaxed again in VASP.", "check_against_measurements": "This case has no verdict of its own. r²SCAN+rVV10's medians, with zero-point energy, were compared with measurements by marks that were set beforehand. Plain, melt-quenched amorphous SiO₂ passes, against silica glass. For He, Ne, H₂, O₂, Ar and N₂ the barriers to diffusion are off by 0.11 eV (14%) on average, and the permeabilities, at 200 to 1,000 °C, by a factor of 5. With Kr too, the permeabilities' activation energies are off by 0.16 eV (19%). Ar's barriers are too high, and O₂'s and N₂'s too low. SiO₂ of ordinary density that was built by bond switching is too open: its permeabilities are about 30 times too high, and their activation energies just miss their mark of 25%. A looser set of four barriers to diffusion, whose real films may differ from these cells, is off by 44%, and misses its mark of 35%. He's in amorphous ZrSiO₄ is within 1%, and water's is too low by under 10% in SiO₂ and by about a quarter in porous SiCOH, but H₂'s in hydrogenated carbon is six times too high. Against membranes that probably have pores or defects, with no mark, the activation energies of He and H₂ in SiC:H are six to eight times too high, and in the most methylated SiCOH, He's is about 20% too high and CO₂'s a third of the measured one. So a deposited film may pass a gas far more easily than these cells do.", "known_errors": "These are of the barrier to permeation in r²SCAN+rVV10, with percentages of the values' mean size. A case's cells scatter by 0.42 eV (37%) on average, as a standard deviation, so a median of five is itself rough. In cells of 22 films, nearly all of light elements, eight k-points or single points in a second code (our DFT code) each moved it by under 0.01 eV (under 1%) on average. Relaxing at the final settings moved it by 0.02 eV (1%), mostly through one cell that fell by a fifth. In the learned potential, eight copies of the cell with one molecule lowered it by 0.04 eV (3%) on average, and by up to 0.12 eV, in the 20 that converged. A harder search from another seed gave the same value, to 0.03 eV, in 24 of 28 cells, a lower one in two, a higher one in one, and no path in one. ", "film_alone": {"atoms_in_a_cell": {"N": 20, "O": 50, "Si": 40}, "density_g_per_cm3": 2.5, "median_gap_at_Γ_eV": {"r²SCAN+rVV10": 4.25, "rev-vdW-DF2": 3.69, "PBE0-D3(BJ)": 6.07, "r²SCAN": 4.33}}, "definitions": "A cell's path is the lowest that was found on which the gas can go on without end, in any one direction, through the periodic film. A window is a narrow place between two voids, and a top is a maximum of the energy along a path. The barrier to permeation is the highest top's energy minus the free gas's, and is negative where the whole path lies below that. The barrier to diffusion is that top's energy minus the cell's lowest site's, for a gas that has come to equilibrium among the sites. The gas has to stay whole, with no new covalent bond, though it may bind to a metal's ion, and H₂O, NH₃, HF and H₂ to any cation. Nothing here includes pinholes, cracks, grain boundaries, pores wider than a cell or transport after a reaction, any of which can carry far more in a real film. The potential searched the windows, dropping any hop in which the gas reacts, and it alone shows that a path joins up. DFT converged those of its tops that could be the highest, and their rivals, and then relaxed to both sides of the highest. A ring is a loop of the film's bonds at that top. The gas is followed in straight lines from the top to the minima on both sides, and may cross the smallest ring well before or after the top, which counts only if that ring is still whole. A larger ring is also named if one was found around the gas at the top. A top's lowest vibration is taken for the one along the path, and is left out. The gas's vibrations are harmonic, with the film held. One whose force constant is negative or under 0.05 eV/Å² is listed as soft, and is raised to that wherever it's used. The film's strain energy is that of its atoms as they stand, with the gas taken away, minus the relaxed film's. Two of the film's atoms count as bonded up to 0.33 Å beyond their covalent radii's sum, but not a metal to a metal, Si or Ge, nor two cations that only share an edge. A bond is listed as broken or made only if their distance also changes by more than 0.5 Å.", "cells_with_a_value": 5, "median_barrier_to_permeation_eV": {"r²SCAN+rVV10": 4.58, "rev-vdW-DF2": 4.33, "PBE0-D3(BJ)": 4.44, "r²SCAN": 5.03}, "methods_with_dispersion_agree_on_that": {"on_the_sign": true, "spread_eV": 0.25, "as_a_percent_of_r²SCAN+rVV10's": 5}, "median_barrier_to_diffusion_eV": {"r²SCAN+rVV10": 4.73, "rev-vdW-DF2": 4.44, "PBE0-D3(BJ)": 4.47, "r²SCAN": 4.75}, "r²SCAN+rVV10's_medians_with_the_gas's_zero-point_energy_eV": {"permeation": 4.6, "diffusion": 4.74}, "rough_permeability": {"about": "By transition-state theory at each cell's highest top alone: (kT/h) × (q_top/q_gas) × exp(−E/kT) × L²/(3V) ÷ RT. E is the barrier to permeation with no zero-point energy, L the path's repeat and V the cell's volume. q_top is the partition function of the gas's vibrations there, less the lowest, and q_gas the free ideal gas's in a unit volume, both from the bottoms of their wells. Every method takes r²SCAN+rVV10's vibrations. For a dilute gas, the flux through a film is this times the difference in pressure, divided by the thickness. It leaves out other paths and tops, tunnelling, the film's own motion and any change in the film on heating. It's therefore uncertain by a power of ten at best, and by many where the barrier is high, the film is cold or the cells differ.", "median_log10_of_mol_per_m_s_Pa": {"25 °C": {"r²SCAN+rVV10": -92.1, "rev-vdW-DF2": -88.0, "PBE0-D3(BJ)": -89.8, "r²SCAN": -99.8}, "200 °C": {"r²SCAN+rVV10": -63.4, "rev-vdW-DF2": -60.8, "PBE0-D3(BJ)": -61.9, "r²SCAN": -68.2}, "400 °C": {"r²SCAN+rVV10": -48.8, "rev-vdW-DF2": -47.0, "PBE0-D3(BJ)": -47.8, "r²SCAN": -52.2}, "900 °C": {"r²SCAN+rVV10": -34.1, "rev-vdW-DF2": -33.0, "PBE0-D3(BJ)": -33.5, "r²SCAN": -36.0}}, "r²SCAN+rVV10's_in_each_cell": {"25 °C": [-92.1, -99.4, -82.9, -106.8, -61.0], "200 °C": [-63.4, -68.1, -57.6, -72.8, -43.8], "400 °C": [-48.8, -52.3, -44.8, -55.5, -35.1], "900 °C": [-34.1, -36.2, -31.8, -38.0, -26.2]}}, "by_cell": {"cell 1": {"search": "The potential tried 71 windows and relaxed 12 hops among 13 sites, in 8,074 force calls. The path repeats after 19.6 Å. DFT was run at 1 of its 6 tops, and at 0 of rival paths.", "highest_top": {"energy_above_the_free_gas_eV": {"r²SCAN+rVV10": 4.58, "rev-vdW-DF2": 4.33, "PBE0-D3(BJ)": 4.44, "r²SCAN": 5.03}, "r²SCAN+rVV10": {"it_is": "a converged saddle", "zero-point_energy_above_the_free_gas's_eV": 0.02, "gas's_wavenumbers_per_cm": [160, 200], "nearest_contacts_Å": "Xe···O 2.69, Xe···O 2.70, Xe···O 2.79, Xe···O 2.84, Xe···Si 2.84, Xe···Si 2.91", "gas's_Bader_charge": 0.06, "from_its_centre_to_the_untouched_film's_nearest_atom_Å": 1.95, "film's_largest_move_Å": "O 0.77", "film's_strain_energy_eV": 1.81, "film's_bonds_changed": "none", "film's_atoms_within_4_Å_of_that_centre": "O 1.03 1.04 -2.26; O 1.81 -0.63 1.89; O -1.05 -0.72 2.49; O -2.80 -0.46 0.13; Si -0.57 1.36 -2.43; Si 0.48 -1.35 2.53; O -1.29 2.30 -1.29; O 2.89 -0.41 -0.56; N -1.68 0.00 -2.58; Si -2.40 -1.13 1.59; Si 2.55 0.81 -1.65; O 0.45 -2.78 1.78; Si -3.03 -0.15 -1.48; Si 3.19 -0.47 1.06; N -2.16 -2.81 1.27; N 3.08 2.24 -0.85; Si -0.70 -3.73 1.15"}}, "barrier_to_diffusion_eV": {"r²SCAN+rVV10": 4.77, "rev-vdW-DF2": 4.44, "PBE0-D3(BJ)": 4.69, "r²SCAN": 4.83}, "the_step_across_that_top_in_r²SCAN+rVV10": {"gas's_move_Å": 7.6, "film's_largest_move_Å": 0.4, "smallest_ring_found_that_the_gas_passes_through": "Si₆NO₅", "top_above_the_minima_on_its_two_sides,_at_the_relaxations'_settings_eV": [3.66, 4.76]}}, "cell 2": {"search": "The potential tried 73 windows and relaxed 26 hops among 21 sites, in 16,931 force calls. The path repeats after 11.6 Å. DFT was run at 1 of its 3 tops, and at 3 of rival paths.", "highest_top": {"energy_above_the_free_gas_eV": {"r²SCAN+rVV10": 4.99, "rev-vdW-DF2": 4.85, "PBE0-D3(BJ)": 4.7, "r²SCAN": 5.44}, "r²SCAN+rVV10": {"it_is": "a converged saddle", "zero-point_energy_above_the_free_gas's_eV": 0.02, "gas's_wavenumbers_per_cm": [150, 200], "nearest_contacts_Å": "Xe···O 2.61, Xe···N 2.62, Xe···O 2.72, Xe···O 2.83, Xe···Si 2.98, Xe···Si 3.06", "gas's_Bader_charge": 0.07, "from_its_centre_to_the_untouched_film's_nearest_atom_Å": 1.84, "film's_largest_move_Å": "O 0.90", "film's_strain_energy_eV": 2.29, "film's_bonds_changed": "none", "film's_atoms_within_4_Å_of_that_centre": "O 1.33 -0.28 -2.23; N -0.25 2.47 0.83; O -0.56 -2.16 1.55; O 1.03 -2.57 -0.60; Si -1.52 2.55 -0.30; Si -1.73 -1.25 2.20; O -2.69 1.47 0.01; Si 1.90 -1.75 -1.75; Si -0.17 -3.19 0.34; Si 1.29 2.56 1.56; O -1.73 0.27 2.79; O -2.91 -1.14 1.11; Si -3.32 -0.05 -0.04; N -2.94 -0.87 -1.48; O -1.25 2.62 -1.88; N 2.23 1.40 2.43; Si -2.01 -2.37 -1.87; O -0.72 -2.21 -2.88; Si 1.50 0.93 -3.33; O 3.44 -1.49 -1.33; N -1.63 -3.58 -0.63; N 2.70 2.88 0.57"}}, "barrier_to_diffusion_eV": {"r²SCAN+rVV10": 4.73, "rev-vdW-DF2": 4.47, "PBE0-D3(BJ)": 4.47, "r²SCAN": 4.75}, "the_step_across_that_top_in_r²SCAN+rVV10": {"gas's_move_Å": 6.4, "film's_largest_move_Å": 0.5, "smallest_ring_found_that_the_gas_passes_through": "Si₈NO₇", "top_above_the_minima_on_its_two_sides,_at_the_relaxations'_settings_eV": [3.33, 1.46]}}, "cell 3": {"search": "The potential tried 71 windows and relaxed 5 hops among 21 sites, in 7,214 force calls. The path repeats after 15.9 Å. DFT was run at 1 of its 4 tops, and at 0 of rival paths.", "highest_top": {"energy_above_the_free_gas_eV": {"r²SCAN+rVV10": 4.02, "rev-vdW-DF2": 3.88, "PBE0-D3(BJ)": 3.8, "r²SCAN": 4.48}, "r²SCAN+rVV10": {"it_is": "a converged saddle", "zero-point_energy_above_the_free_gas's_eV": 0.02, "gas's_wavenumbers_per_cm": [170, 180], "nearest_contacts_Å": "Xe···Si 2.79, Xe···O 2.79, Xe···O 2.83, Xe···N 2.89, Xe···N 2.92, Xe···N 2.92", "gas's_Bader_charge": 0.04, "from_its_centre_to_the_untouched_film's_nearest_atom_Å": 1.94, "film's_largest_move_Å": "O 0.89", "film's_strain_energy_eV": 1.38, "film's_bonds_changed": "none", "film's_atoms_within_4_Å_of_that_centre": "Si 1.46 -0.89 -2.20; O 2.14 0.51 -1.72; O -1.81 -0.32 2.16; N -2.62 -1.09 -0.53; N -0.22 -1.45 -2.53; N 2.36 -0.37 1.68; N 0.20 1.66 2.42; O 1.83 2.35 0.30; Si -2.55 -1.36 1.19; Si -1.69 -2.03 -1.74; O 2.22 -1.99 -1.28; Si 1.39 0.54 2.89; Si 0.71 2.90 1.37; O -2.76 1.73 -0.39; Si -1.37 1.10 2.78; Si 2.63 1.85 -1.01; Si -3.40 0.36 -1.03; N -0.68 3.48 0.51; O -1.83 -2.78 1.47; Si -2.32 2.88 0.69; O -2.38 2.19 2.14; N 0.61 -0.55 3.80; O -1.58 -3.47 -1.00"}}, "barrier_to_diffusion_eV": {"r²SCAN+rVV10": 4.22, "rev-vdW-DF2": 4.02, "PBE0-D3(BJ)": 4.04, "r²SCAN": 4.26}, "the_step_across_that_top_in_r²SCAN+rVV10": {"gas's_move_Å": 6.0, "film's_largest_move_Å": 0.7, "smallest_ring_found_that_the_gas_passes_through": "Si₆N₃O₃", "top_above_the_minima_on_its_two_sides,_at_the_relaxations'_settings_eV": [1.57, 2.97]}}, "cell 4": {"search": "The potential tried 72 windows and relaxed 19 hops among 12 sites, in 13,068 force calls. The path repeats after 11.6 Å. DFT was run at 2 of its 6 tops, and at 1 of rival paths.", "highest_top": {"energy_above_the_free_gas_eV": {"r²SCAN+rVV10": 5.43, "rev-vdW-DF2": 5.41, "PBE0-D3(BJ)": 5.2, "r²SCAN": 5.88}, "r²SCAN+rVV10": {"it_is": "a converged saddle", "zero-point_energy_above_the_free_gas's_eV": 0.02, "gas's_wavenumbers_per_cm": [120, 200], "nearest_contacts_Å": "Xe···O 2.56, Xe···O 2.72, Xe···N 2.85, Xe···Si 2.90, Xe···Si 3.14, Xe···Si 3.17", "gas's_Bader_charge": 0.07, "from_its_centre_to_the_untouched_film's_nearest_atom_Å": 1.6, "film's_largest_move_Å": "O 1.27", "film's_strain_energy_eV": 3.25, "film's_bonds_changed": "none", "film's_atoms_within_4_Å_of_that_centre": "O 1.02 -2.13 -1.01; O -0.32 2.69 -0.32; N -1.23 1.29 2.23; Si -0.38 2.56 1.31; Si 2.28 -1.37 -1.67; Si 1.03 -2.97 0.37; O -0.45 -3.00 0.98; O -2.27 -1.19 1.89; O 1.79 -0.25 -2.68; Si -0.42 2.62 -1.91; N -0.43 1.31 -3.07; Si -1.60 -0.17 2.99; O 2.12 -2.31 1.35; Si -2.02 -2.55 1.07; O -2.62 -2.31 -0.48; O 1.10 2.86 1.90; O 3.46 -0.64 -0.81; O -0.34 -0.99 3.62; Si 0.76 0.34 -3.76; Si -2.66 2.17 1.88"}}, "barrier_to_diffusion_eV": {"r²SCAN+rVV10": 4.86, "rev-vdW-DF2": 4.7, "PBE0-D3(BJ)": 4.73, "r²SCAN": 4.87}, "the_step_across_that_top_in_r²SCAN+rVV10": {"gas's_move_Å": 6.0, "film's_largest_move_Å": 0.5, "smallest_ring_found_that_the_gas_passes_through": "Si₇N₂O₅", "top_above_the_minima_on_its_two_sides,_at_the_relaxations'_settings_eV": [3.6, 4.71]}}, "cell 5": {"search": "The potential tried 72 windows and relaxed 12 hops among 11 sites, in 10,651 force calls. The path repeats after 11.4 Å. DFT was run at 2 of its 4 tops, and at 0 of rival paths.", "highest_top": {"energy_above_the_free_gas_eV": {"r²SCAN+rVV10": 2.74, "rev-vdW-DF2": 2.66, "PBE0-D3(BJ)": 2.61, "r²SCAN": 3.18}, "r²SCAN+rVV10": {"it_is": "a converged saddle", "zero-point_energy_above_the_free_gas's_eV": 0.01, "gas's_wavenumbers_per_cm": [80, 170], "nearest_contacts_Å": "Xe···O 2.68, Xe···N 2.88, Xe···O 3.07, Xe···O 3.12, Xe···O 3.21, Xe···Si 3.25", "gas's_Bader_charge": 0.06, "from_its_centre_to_the_untouched_film's_nearest_atom_Å": 1.74, "film's_largest_move_Å": "O 1.18", "film's_strain_energy_eV": 1.6, "film's_bonds_changed": "none", "film's_atoms_within_4_Å_of_that_centre": "O -1.36 -0.56 -2.24; N 0.73 1.07 2.57; O 2.86 -1.02 -0.44; O 1.24 -1.60 2.38; O 1.40 -1.35 -2.56; Si -0.84 0.57 3.08; O -1.99 2.62 -0.06; Si -0.16 -1.38 -3.03; Si -1.16 0.89 -3.02; Si 1.12 2.63 2.00; N -1.17 -1.15 3.09; Si 1.80 -0.20 3.00; O 2.23 2.62 0.76; N -2.24 1.43 2.50; O -0.35 3.28 1.73; O -0.16 2.23 -2.98; Si -1.92 2.85 1.55; Si 2.92 -1.38 -2.04; N 0.45 -3.81 -0.24; Si 0.00 -2.43 3.03; Si 3.86 -0.37 0.63; O -2.54 1.63 -2.52; N 3.30 0.05 2.24"}}, "barrier_to_diffusion_eV": {"r²SCAN+rVV10": 2.36, "rev-vdW-DF2": 2.18, "PBE0-D3(BJ)": 2.31, "r²SCAN": 2.36}, "the_step_across_that_top_in_r²SCAN+rVV10": {"gas's_move_Å": 6.7, "film's_largest_move_Å": 0.3, "smallest_ring_found_that_the_gas_passes_through": "Si₈N₃O₅", "top_above_the_minima_on_its_two_sides,_at_the_relaxations'_settings_eV": [2.35, 2.12]}}}, "run_times": ["r²SCAN+rVV10 relaxation and vibrations of the free gas, in VASP (1 atoms): 48 s on 16 vCPUs (AMD EPYC).", "single points in r²SCAN+rVV10, then rev-vdW-DF2, then r²SCAN, then PBE0-D3(BJ), in VASP, 16 runs (1 to 111 atoms): 169 to 2,091 s each on 16 vCPUs (AMD EPYC, Intel Xeon).", "r²SCAN+rVV10 relaxation of the film alone, in VASP, 11 runs (110 atoms): 214 to 500 s each on 16 vCPUs (AMD EPYC, Intel Xeon).", "the search for sites and paths with the learned potential PET-MAD-S 1.6, 5 runs (111 atoms): 955 to 2,124 s each on 16 vCPUs (Intel Xeon).", "r²SCAN+rVV10 relaxation of the gas at a site, in VASP, 13 runs (111 atoms): 113 to 251 s each on 16 vCPUs (AMD EPYC, Intel Xeon).", "r²SCAN+rVV10 search for the saddle at a top, in VASP, 11 runs (111 atoms): 342 to 716 s each on 16 vCPUs (AMD EPYC, Intel Xeon).", "r²SCAN+rVV10 relaxations from both sides of the highest top, in VASP, 5 runs (111 atoms): 1,153 to 2,143 s each on 16 vCPUs (AMD EPYC, Intel Xeon).", "single points in r²SCAN+rVV10, in VASP, 10 runs (110 atoms): 216 to 311 s each on 16 vCPUs (AMD EPYC, Intel Xeon).", "r²SCAN+rVV10 vibrations of the gas in the held film, in VASP, 10 runs (111 atoms): 374 to 653 s each on 16 vCPUs (AMD EPYC, Intel Xeon)."]}